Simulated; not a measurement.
{"formula": "RbZnP3O9", "space_group": "R32", "property": "effective masses", "method": {"name": "r²SCAN without spin–orbit coupling or phonons, as the bare bands' conductivity masses, averaged over each edge's carriers at 300 K", "program": "The DFT code and BoltzTraP2 26.3.1", "known_error": "We have no test on bands as narrow as its holes', whose masses depend strongly on the functional, and whose real carriers often hop as small polarons, while in our tests the electrons' masses of 12 semiconductors were 8% off HSE06's."}, "notes": ["A carrier's mass is the harmonic mean over directions.", "The distance to the next band is the least at one k-point, among the states within 0.1 eV of the edge.", "Coordinates of k are in the reciprocal axes of the conventional cell.", "The remaining notes are on the crystal's structure and ground state.", "The gap in r²SCAN is typically 20 to 30% too narrow, by our tests."], "structure": {"cell": {"a": 10.273, "c": 7.351}, "sites": [["Rb", "3a", 0, 0, 0], ["Zn", "3b", 0, 0, 0.5], ["P", "9d", 0.4298, 0, 0], ["O", "9e", 0.3422, 0, 0.5], ["O", "18f", 0.0921, 0.9033, 0.3342]], "relaxed_in": "r²SCAN", "starting_structure": "a calculated one from the Materials Cloud three-dimensional crystals database, as copied in the data set Massive Atomic Diversity"}, "values": {"electron_mass_mₑ": 0.53, "electron_masses_by_direction_mₑ": {"in the ab plane": 0.53, "along c": 0.54}, "electron_density_of_states_mass_mₑ": 0.53, "effective_density_of_conduction_states_at_300_K_per_cm3": 9.6e+18, "conduction_bottom_at": "Γ", "distance_to_the_next_conduction_band_eV": 2.45, "hole_mass_mₑ": 6.6, "hole_masses_by_direction_mₑ": {"in the ab plane": 5.4, "along c": 12}, "hole_density_of_states_mass_mₑ": 12, "effective_density_of_valence_states_at_300_K_per_cm3": 1.1e+21, "valence_top_at": "zone-boundary point k = (0.5, 0.5, 0)", "distance_to_the_next_valence_band_eV": 0.0}, "ground_state": {"method": "r²SCAN", "program": "dft", "energy_above_hull_meV_per_atom": 8, "magnetic_order": "none"}, "notes_on_the_results": {"notes": ["The remaining notes are on the crystal's structure and ground state.", "The crystal lies 8 meV per atom above another structure of this formula, one from OQMD in space group R3."]}, "run_times": {"this_property": ["r²SCAN single point with band energies (14 atoms, 54 k-points, bands at 38 k-points): 18 s on 4 vCPUs (AMD EPYC).", "r²SCAN single point with band energies, 4 runs (14 atoms, 54 k-points): from 10 s (bands at 86 k-points) to 30 s (bands at 320 k-points) on 16 vCPUs (AMD EPYC), summing to 71 s.", "BoltzTraP2, band interpolation and Boltzmann transport (14 atoms, 5 bands, 270 irreducible k-points): 6 s on 4 vCPUs (AMD EPYC).", "Together these used 21 vCPU-minutes."]}}